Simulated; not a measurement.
{"formula": "SnO(SO4)", "space_group": "C2/c", "property": "large polarons", "method": {"name": "r²SCAN, by Fröhlich's model and Feynman's solution of it, from the band masses, the Born charges and the vibrations at Γ", "program": "dft", "known_error": "In our tests on six simple semiconductors and halides, the electrons' coupling lay within 20% of the value that follows from measurements in five (listed by Devreese, arXiv:cond-mat/0004497) and was half of it in CuCl (whose measured phonon we took from memory), and holes, edges of d or f bands and compounds of Pb, Bi or Po weren't tested."}, "notes": ["Spin–orbit coupling is left out. Where an edge is made of the levels of Sn, other than s levels, it can change that carrier's mass severalfold, and the other values change with the mass.", "Masses are in electron masses, at the polar phonons' energy from each band edge, and α is the Fröhlich coupling. The model leaves out short-range forces, which can trap a carrier whatever its α.", "Here k is in the reciprocal vectors of the cell that is given.", "The remaining notes are on the crystal's structure and ground state.", "The gap in r²SCAN is typically 20 to 30% too narrow, by our tests."], "caution": "Some of these results are doubtful; see the notes after them.", "structure": {"cell": {"a": 6.978, "b": 8.288, "c": 7.085, "beta": 115.76}, "sites": [["Sn", "4a", 0, 0, 0], ["S", "4e", 0, 0.3361, 0.25], ["O", "4e", 0, 0.9103, 0.25], ["O", "8f", 0.0891, 0.2345, 0.1355], ["O", "8f", 0.1696, 0.4394, 0.4004]], "relaxed_in": "r²SCAN", "starting_structure": "a calculated one from the Alexandria database"}, "values": {"electron_frohlich_coupling": 2.77, "electron_polaron_binding_meV": 166, "electron_polaron_mass_m_e": 1.1, "hole_frohlich_coupling": null, "hole_polaron_binding_meV": null, "hole_polaron_mass_m_e": null, "mean_longitudinal_polar_phonon_meV": 58}, "ground_state": {"method": "r²SCAN", "program": "dft", "energy_above_hull_meV_per_atom": 24, "magnetic_order": "none"}, "notes_on_the_results": {"notes": ["ε∞ is 2.90 and ε₀ is 7.87, and 1/ε∞ − 1/ε₀, as a mean over directions, is 0.216. The longitudinal polar modes that screen most lie between 28 and 152 meV. One mean stands for them only roughly.", "Electrons, at Γ: the conductivity mass is 0.61, and α uses ⟨√m⟩² = 0.62. Summed over the polar modes, α is 2.77, and with a mean phonon of 58 meV the length √(ħ/2mω) is 10.3 Å. The polaron is bound by 166 meV, and its mass is 1.1.", "Holes, at the zone-boundary point k = (0.5, 0.5, 0): the conductivity mass is 5.9, and α uses ⟨√m⟩² = 9.0. Summed over the polar modes, α is 10.65, and with a mean phonon of 58 meV the length √(ħ/2mω) is 2.7 Å. The polaron is bound by 869 meV, and its mass is 4100. With the band's anisotropy, the coupling is taken to add to the polaron's mass as α = 14.56 would in a round band. By direction and band, the masses run from about 2.7 to 70 or more, so one mass stands for them only roughly. The polaron's binding and mass are unsure, since so strongly coupled a carrier may well trap itself and hop, which a large polaron's model doesn't describe. None of these numbers for the holes counts as a value, since in r²SCAN another valley at Γ, or a flat stretch of the band, lies within 0.05 eV of their edge, and the model leaves that out."]}, "run_times": {"this_property": ["r²SCAN DFPT Γ-point phonons, permittivity and Born charges with their ground state (14 atoms, 63 k-points, further k-points of its own for the field's response): 18 s on 16 vCPUs (AMD EPYC).", "r²SCAN single point with band energies, 2 runs (14 atoms, 63 k-points): 9 s (bands at 105 k-points) and 9 s (bands at 189 k-points) on 16 vCPUs (AMD EPYC).", "r²SCAN single point with band energies, 2 runs (14 atoms, 63 k-points, bands at 5 k-points): 10 to 13 s each on 4 vCPUs (Intel Xeon).", "Together these used 11 vCPU-minutes."]}}